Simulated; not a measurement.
{"formula": "Te", "space_group": "Pnnm", "property": "band gap", "method": {"name": "HSE06, without phonons or spin–orbit coupling, but for the values that name the coupling", "program": "dft", "known_error": "In our tests HSE06 closed several narrow gaps, of up to 0.3 eV, and an optical one of 0.75 eV. A zero can also be false where the real crystal has a lower symmetry."}, "notes": ["The calculation keeps the crystal's symmetry, so it could miss a gap that needs orbitals or charges to order, or atoms to pair."], "caution": "The crystal's structure or ground state is in some doubt; see the notes after the results.", "structure": {"cell": {"a": 5.277, "b": 8.11, "c": 3.095}, "sites": [["Te", "4g", 0.1991, 0.1094, 0]], "relaxed_in": "r²SCAN+rVV10", "starting_structure": "a calculated one from the Materials Project"}, "values": {"band_gap_eV": 0.0, "band_gap_with_spin_orbit_eV": 0.0}, "measured": ["Measured on Te (P3121): band gap 0.33 eV (0 K).", "Measured on Te (helical chains): band gap 0.33 eV.", "Measured on Te (P3221): band gap 0.33 eV."], "ground_state": {"method": "r²SCAN+rVV10", "program": "dft", "energy_above_hull_meV_per_atom": 107, "band_gap_eV": 0.0, "band_gap_with_spin_orbit_eV": 0.0, "magnetic_order": "none"}, "notes_on_the_results": {"notes": ["When HSE06 is made self-consistent with spin–orbit coupling, there is still no gap.", "The remaining notes are on the crystal's structure and ground state.", "The crystal's relaxation began in space group P2_12_12 with 4 atoms in the primitive cell, and ended within 0.03 Å of the higher symmetry of space group Pnnm.", "The crystal lies 107 meV per atom above another structure of this formula, a measured one (COD 9008580) in space group P3_221."]}, "run_times": {"this_property": ["HSE06 single point with band energies (4 atoms, 162 k-points, bands at 10 k-points): 49 s on 16 vCPUs (Intel Xeon).", "r²SCAN+SOC single point with band energies (4 atoms, 192 k-points, with a search for the band edges over many further k-points): 22 s on 16 vCPUs (Intel Xeon).", "HSE06+SOC single point with band energies (4 atoms, 162 k-points, bands at 1 k-point): 2.5 min on 16 vCPUs (Intel Xeon).", "r²SCAN single point, 2 runs (4 atoms): 12 s (60 k-points) and 79 s (1,620 k-points) on 4 vCPUs (Intel Xeon).", "r²SCAN single point with band energies (4 atoms, 336 k-points, bands at 285 k-points): 47 s on 4 vCPUs (Intel Xeon).", "Together these used 68 vCPU-minutes."]}}